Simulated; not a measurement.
{"formula": "Mg8Sn", "space_group": "I4/mmm", "property": "orbital make-up of the electronic states", "method": {"name": "r²SCAN, with Löwdin's projections of the states", "program": "our DFT code", "known_error": "In our tests on 61 crystals, our DFT code and VASP agreed within 0.05 eV on a centre and 1 point on a share nine times in ten, but another choice of orbitals often changes a share by 10 to 60% of itself, and typically moves a centre by 0.1 eV, or by 0.3 for an early metal's d and 0.7 for a metal's p."}, "notes": ["Our DFT code projects the states on free atoms' orbitals, made orthogonal by Löwdin's method, and our own script averages over energy, so counts and shares are approximate.", "A shell's centre is the mean energy of the middle 80% of its filled states, over all its element's atoms, and its marks are the means around their 10% and 90% points. Its count includes its share of the bonds, so a formally empty shell has one too.", "Energies are from the Fermi level, and states are counted down to −17 eV. A shell may have gaps between its marks, so its centre is a mean and needn't be a level. Weight in a distant band can pull a mark far out, and the centre too.", "Densities of states are of both spins, and are converged to about 5%, except beside narrow peaks and in dips. Those at the Fermi level are averaged over about 0.1 eV, so beside a steep edge they take in its tail.", "These states are calculated without spin–orbit coupling, which would split Sn 5p."], "caution": "Some of these results are doubtful; see the notes after them.", "values": {"filled_shells": {"Sn 5s": {"electrons_per_atom": 1.8, "centre_eV": -7.61, "lower_mark_eV": -9.0, "upper_mark_eV": -3.3}, "Sn 5p": {"electrons_per_atom": 4.2, "centre_eV": -2.9, "lower_mark_eV": -5.2, "upper_mark_eV": -1.0}}, "states_at_the_fermi_level_per_eV_per_atom": 0.38, "mean_states_per_eV_per_atom_in_ranges_from_the_fermi_level": {"−1.5 to 0 eV": 0.36, "−0.3 to 0 eV": 0.35, "0 to 0.3 eV": 0.4, "0 to 1.5 eV": 0.44}, "shares_at_the_fermi_level_percent": {"Sn 5p": 9, "Sn 5s": 1, "the rest": 90}, "states_at_the_fermi_level_per_eV_per_atom_of_its_element": {"Sn 5s": 0.044, "Sn 5p": 0.3}}, "structure": {"cell": {"a": 9.582, "c": 4.425}, "sites": [["Mg", "8h", 0.3338, 0.3338, 0], ["Mg", "8i", 0.3334, 0, 0], ["Sn", "2a", 0, 0, 0]], "relaxed_in": "r²SCAN", "starting_structure": "a calculated one from the Alexandria database"}, "ground_state": {"method": "r²SCAN", "program": "our DFT code", "energy_above_hull_meV_per_atom": 44, "magnetic_order": "none"}, "notes_on_the_results": {"notes": ["Within 1.5 eV of the Fermi level the density of states, per eV and atom and averaged over about 0.1 eV, is highest (0.50) at +1.05 eV. Within 1.5 eV of the Fermi level it is lowest (0.31) at −0.45 eV.", "The rest of the states lies in shells that aren't named, such as most elements' outer s, or in no orbital, as between the atoms. At the Fermi level it is so large that the named shells are a poor description. Most metals' empty p shells aren't projected on, so their neighbours' counts and shares take in part of that weight."]}, "run_times": {"this_property": ["Our DFT code, r²SCAN single point with density of states (9 atoms, 9×9×9 k-mesh, 16×16×16 k-mesh for the density of states): 28 s on 16 vCPUs (Intel Xeon)."]}}